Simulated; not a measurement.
{"material": "amorphous SiO₂/largely crystalline HfO₂ with an oxide layer of 75% W and 25% Y", "family": "dipole layers between amorphous silica and largely crystalline hafnia", "design": {"dopant": "Y", "codopant": "W", "share": 75}, "added_cations_1e14_per_cm2": {"W": 5.44, "Y": 1.81}, "method": "Learned potentials made this structure. NEP89 quenched the two films, and PET-MAD relaxed them, and then, with every mass set to 25 u, melted the middle of the stack at 5000 K, held it at 3200 K for 4.5 ps, cooled it to 1400 K in 9 ps and then to 100 K, and relaxed it. r²SCAN at 500 eV (PAW, Γ point, dipole correction) then relaxed it for up to 12 steps, towards 0.12 eV/Å. Atoms tagged 0 stayed where the potentials put them, and those tagged 2 moved as one body. The undoped stacks' and crystalline oxides' values were calculated beforehand in the DFT code, with the same PAW files. A threshold shift is the vacuum step of a blank, which is the same stack with a layer of HfO₂, less this stack's.", "check_against_measurements": "This method missed its check: for six elements, differences between mean shifts were 0.32 V off, where 0.25 was allowed and predicting no change gives 0.44. That supports a large change's direction, and not its size. The other quantities are unchecked. No measured shift was compared for W. Measured with Y alone, in other stacks: −0.14 V for 0.1 nm of its oxide, and −0.22 V for 0.7 nm (Zheng et al., IEEE Transactions on Electron Devices, 2022).", "limits": "There is no silicon channel, gate metal or fixed charge, and the layer was put at the interface by hand. The potentials have no explicit long-range electrostatics. PET-MAD's energies favour large dipoles more than r²SCAN's do, so it probably exaggerates differences between layers. The slab's free faces can set its gap. The melt's height is fixed by an assumed volume for each oxide, which the added thickness mostly repeats.", "note": "This is one small glass. Its step scatters from glass to glass by 0.6 to 1.2 V, depending on the layer, so only the mean of many is a prediction. A state's shares are as the DFT code divides it among the atoms, and another division would give other shares.", "zero_of_the_shifts": "The blank only adds HfO₂ to HfO₂, which should shift nothing, yet its vacuum step lies 0.26 ± 0.05 V from that of the stack with no layer, for an unknown cause. So the zero of these shifts is unsure by about that much, and those from the blank were mostly more negative than the measured ones. This layer's mean shift is negative from the blank and positive from the stack with no layer, so the calculation doesn't show which way it moves a threshold.", "threshold_shift_of_all_cells_V": {"mean": -0.235, "standard_error": 0.076, "cells": 127, "mean_from_the_stack_with_no_layer": 0.027}, "r2SCAN": {"vacuum_step_hafnia_less_silica_eV": -1.603, "slab_gap_eV": 3.355, "highest_filled_state_shares": {"O": 0.96, "Si": 0.0, "Hf": 0.03, "Y": 0.0, "W": 0.01}, "lowest_empty_state_shares": {"O": 0.38, "Si": 0.0, "Hf": 0.04, "Y": 0.01, "W": 0.56}, "threshold_shift_V": 0.634, "largest_force_left_eV_per_angstrom": 0.606, "dopants": {"W": {"effective_coordination_number": 4.42, "oxygen_bond_angstrom": 1.825, "share_of_its_oxygens_on_Si": 0.15, "share_of_its_oxygens_on_Hf": 0.42}, "Y": {"effective_coordination_number": 6.09, "oxygen_bond_angstrom": 2.3, "share_of_its_oxygens_on_Si": 0.0, "share_of_its_oxygens_on_Hf": 0.62}}, "Si_O_Si_bridges": 45, "oxygens_on_one_Si": 6, "O_O_bonds": 0}, "structure_from_the_learned_potentials": {"cell_angstrom": [10.5, 10.5, 31.0], "elements": "O O O Si O O Si O O Si Si Si O O Si Si O Si O Si O Si Si Si O O Si O Si O O O Si Si O O Si O O Si O O Si O O O O O O O O O O Si O Si Si O O Si O O O O O O O O Si O O O O Hf Hf O O O O O O O O Hf Hf O O Hf O O O Hf O O O O Hf Hf O O O O Hf O Hf O O O Hf O Hf Hf O O O O O Hf Hf Hf O O O Hf Hf O O Hf O Hf O O O Hf O Hf O O O O Hf O Hf O O O Y O O W W O O Y W O O O O O O W O O W O O O O O W O O", "tags": "01101111001111000100001000001101110101111011110100001100111001111000101021211221222121121211111111222211122221221211122112212211122222112112221111111111111111111111111111111", "positions_angstrom": [[9.99, 1.163, 5.645], [6.73, 0.902, 11.242], [1.747, 9.072, 14.425], [6.334, 0.602, 7.435], [10.203, 8.08, 9.579], [7.637, 5.186, 12.622], [8.479, 3.956, 11.986], [9.644, 7.932, 15.18], [8.33, 4.993, 8.137], [7.31, 4.896, 9.401], [0.144, 1.655, 9.535], [3.64, 7.649, 9.541], [8.384, 9.518, 10.765], [0.933, 2.82, 10.337], [10.016, 8.405, 8.025], [2.273, 7.023, 7.255], [2.165, 5.665, 6.357], [7.442, 6.571, 11.819], [5.89, 4.426, 8.721], [10.462, 2.546, 6.434], [2.137, 4.033, 8.426], [7.879, 7.685, 6.211], [4.26, 3.735, 12.07], [8.198, 4.75, 6.52], [9.816, 9.944, 7.524], [5.176, 10.099, 6.883], [4.969, 8.501, 7.105], [7.59, 0.715, 6.416], [6.704, 1.888, 12.525], [7.103, 6.264, 10.242], [8.616, 7.689, 7.649], [5.73, 3.108, 12.076], [0.875, 5.04, 12.524], [9.591, 8.505, 11.012], [2.608, 6.528, 8.78], [8.024, 3.861, 10.417], [9.007, 10.452, 6.2], [3.387, 2.787, 13.05], [3.596, 3.597, 10.588], [7.807, 0.383, 10.164], [2.706, 10.153, 12.218], [3.49, 7.952, 6.66], [4.605, 6.833, 12.367], [8.865, 7.348, 11.87], [9.11, 1.342, 9.974], [4.103, 10.192, 14.588], [8.546, 9.016, 5.448], [10.015, 4.298, 12.179], [6.987, 0.029, 8.8], [0.841, 7.789, 7.304], [8.214, 6.169, 5.678], [1.482, 3.083, 6.073], [4.219, 6.913, 10.814], [3.138, 9.377, 13.608], [6.249, 7.796, 6.367], [5.566, 3.624, 7.322], [2.088, 3.929, 10.05], [6.164, 7.285, 12.504], [1.088, 0.365, 9.928], [2.477, 4.132, 6.841], [10.492, 2.224, 8.017], [6.856, 2.144, 16.753], [3.73, 7.88, 13.238], [2.65, 8.856, 9.979], [4.342, 5.254, 12.705], [5.664, 2.043, 7.635], [4.088, 3.887, 6.694], [4.992, 8.235, 8.694], [1.725, 9.769, 10.961], [6.736, 4.058, 6.274], [1.672, 5.13, 11.104], [9.41, 3.754, 6.09], [3.452, 0.398, 23.538], [1.186, 0.356, 21.157], [2.04, 5.655, 24.023], [1.988, 5.72, 21.943], [2.917, 8.022, 19.428], [8.66, 2.156, 25.503], [8.662, 9.152, 25.504], [4.636, 6.21, 21.315], [0.924, 0.405, 23.738], [6.176, 3.906, 23.738], [0.603, 9.156, 25.55], [5.395, 0.82, 15.606], [9.956, 0.404, 25.13], [8.966, 3.766, 17.835], [5.002, 0.625, 17.807], [2.041, 9.155, 24.024], [8.219, 1.171, 19.182], [8.661, 5.656, 25.505], [7.082, 3.75, 19.745], [6.167, 1.75, 19.013], [7.526, 2.124, 21.985], [1.346, 8.604, 17.492], [0.659, 7.346, 20.32], [0.972, 3.364, 19.163], [6.245, 7.484, 20.813], [8.244, 3.953, 21.433], [8.704, 7.399, 23.546], [3.41, 9.153, 25.496], [8.704, 0.4, 23.547], [0.602, 2.156, 25.551], [4.612, 0.41, 21.539], [9.945, 9.656, 21.281], [3.0, 7.476, 21.321], [6.176, 0.407, 23.738], [3.451, 3.902, 23.54], [0.923, 3.905, 23.735], [4.704, 7.405, 25.125], [9.959, 4.742, 20.999], [7.292, 9.156, 24.031], [2.039, 2.156, 24.023], [4.756, 8.84, 21.457], [5.85, 2.155, 25.552], [1.987, 9.153, 21.991], [6.678, 9.721, 16.179], [6.363, 8.648, 19.01], [4.703, 0.404, 25.124], [9.956, 3.904, 25.129], [10.166, 1.802, 18.828], [1.902, 2.149, 21.922], [0.926, 7.404, 23.737], [6.177, 7.406, 23.74], [1.329, 3.974, 21.179], [4.704, 3.905, 25.124], [5.851, 5.654, 25.552], [2.642, 1.882, 17.937], [8.267, 0.411, 21.199], [4.324, 8.417, 17.021], [7.291, 2.156, 24.03], [3.409, 2.153, 25.494], [3.411, 5.656, 25.495], [0.604, 5.654, 25.55], [9.956, 7.404, 25.129], [6.313, 0.29, 20.471], [9.506, 7.737, 21.499], [3.453, 7.401, 23.539], [7.225, 5.6, 21.9], [7.581, 8.959, 21.884], [8.701, 3.903, 23.547], [7.291, 5.656, 24.032], [5.85, 9.157, 25.551], [5.082, 4.508, 20.232], [2.317, 3.969, 16.397], [5.018, 2.369, 20.648], [1.42, 6.529, 15.849], [8.003, 5.793, 18.392], [0.853, 0.296, 19.161], [9.993, 1.759, 20.919], [8.56, 2.733, 16.424], [2.566, 2.98, 14.739], [1.545, 1.638, 14.87], [0.428, 9.093, 11.728], [2.969, 9.983, 18.245], [1.181, 7.132, 18.492], [3.128, 0.306, 20.332], [0.666, 6.563, 13.068], [1.555, 4.308, 13.8], [4.15, 2.402, 15.495], [8.307, 7.183, 20.12], [6.016, 6.066, 19.306], [6.064, 8.426, 17.256], [8.187, 2.53, 12.645], [9.825, 1.491, 16.756], [0.721, 7.538, 14.651], [2.186, 5.655, 18.281], [3.052, 4.168, 20.106], [6.905, 6.913, 16.814], [10.052, 6.574, 18.044], [4.599, 3.693, 18.302], [2.737, 3.609, 18.173], [8.761, 3.675, 15.015], [6.366, 1.242, 13.943]]}, "structure_after_r2SCAN": {"cell_angstrom": [10.5, 10.5, 31.0], "elements": "O O O Si O O Si O O Si Si Si O O Si Si O Si O Si O Si Si Si O O Si O Si O O O Si Si O O Si O O Si O O Si O O O O O O O O O O Si O Si Si O O Si O O O O O O O O Si O O O O Hf Hf O O O O O O O O Hf Hf O O Hf O O O Hf O O O O Hf Hf O O O O Hf O Hf O O O Hf O Hf Hf O O O O O Hf Hf Hf O O O Hf Hf O O Hf O Hf O O O Hf O Hf O O O O Hf O Hf O O O Y O O W W O O Y W O O O O O O W O O W O O O O O W O O", "tags": "01101111001111000100001000001101110101111011110100001100111001111000101021211221222121121211111111222211122221221211122112212211122222112112221111111111111111111111111111111", "positions_angstrom": [[9.99, 1.163, 5.645], [6.798, 0.817, 11.338], [1.68, 8.907, 14.42], [6.334, 0.602, 7.435], [10.205, 8.011, 9.565], [7.552, 5.173, 12.593], [8.449, 3.98, 11.972], [9.371, 7.937, 14.836], [8.33, 4.993, 8.137], [7.31, 4.896, 9.401], [0.135, 1.659, 9.534], [3.645, 7.634, 9.524], [8.36, 9.441, 10.678], [0.922, 2.826, 10.346], [10.016, 8.405, 8.025], [2.273, 7.023, 7.255], [2.165, 5.665, 6.357], [7.401, 6.573, 11.812], [5.89, 4.426, 8.721], [10.462, 2.546, 6.434], [2.137, 4.033, 8.426], [7.879, 7.685, 6.211], [4.253, 3.651, 12.023], [8.198, 4.75, 6.52], [9.816, 9.944, 7.524], [5.176, 10.099, 6.883], [4.969, 8.501, 7.105], [7.59, 0.715, 6.416], [6.758, 1.849, 12.585], [7.1, 6.269, 10.229], [8.616, 7.689, 7.649], [5.707, 2.988, 12.103], [0.853, 5.114, 12.483], [9.565, 8.451, 10.983], [2.608, 6.528, 8.78], [7.996, 3.841, 10.41], [9.007, 10.452, 6.2], [3.285, 2.682, 12.885], [3.601, 3.606, 10.534], [7.811, 0.349, 10.17], [2.634, 10.072, 12.166], [3.49, 7.952, 6.66], [4.57, 6.738, 12.311], [8.841, 7.319, 11.876], [9.111, 1.316, 9.988], [4.044, 10.02, 14.354], [8.546, 9.016, 5.448], [9.957, 4.439, 12.142], [6.987, 0.029, 8.8], [0.841, 7.789, 7.304], [8.214, 6.169, 5.678], [1.482, 3.083, 6.073], [4.234, 6.838, 10.753], [2.997, 9.189, 13.493], [6.249, 7.796, 6.367], [5.566, 3.624, 7.322], [2.078, 3.938, 10.042], [6.104, 7.266, 12.489], [1.086, 0.362, 9.876], [2.477, 4.132, 6.841], [10.492, 2.224, 8.017], [6.288, 2.048, 16.708], [3.59, 7.708, 13.142], [2.638, 8.835, 9.934], [4.36, 5.16, 12.66], [5.664, 2.043, 7.635], [4.088, 3.887, 6.694], [4.992, 8.235, 8.694], [1.678, 9.733, 10.892], [6.736, 4.058, 6.274], [1.655, 5.169, 11.066], [9.41, 3.754, 6.09], [2.741, -0.068, 23.157], [0.523, -0.099, 20.737], [1.328, 5.189, 23.642], [1.284, 5.295, 21.573], [2.195, 7.641, 18.934], [7.949, 1.69, 25.121], [7.951, 8.686, 25.122], [3.915, 5.825, 20.954], [0.213, -0.06, 23.356], [5.464, 3.441, 23.357], [-0.108, 8.69, 25.168], [5.157, 0.626, 15.487], [9.245, -0.061, 24.749], [8.463, 3.351, 17.67], [4.474, 0.274, 17.492], [1.33, 8.689, 23.642], [7.58, 0.706, 18.842], [7.95, 5.191, 25.124], [6.474, 3.316, 19.395], [5.565, 1.415, 18.77], [6.891, 1.662, 21.611], [0.803, 8.259, 16.897], [0.096, 6.922, 19.902], [0.395, 2.852, 18.858], [5.582, 7.065, 20.517], [7.623, 3.473, 21.068], [7.993, 6.934, 23.164], [2.699, 8.687, 25.115], [7.993, -0.065, 23.166], [-0.109, 1.69, 25.17], [3.936, -0.023, 21.19], [9.271, 9.185, 20.874], [2.269, 7.042, 20.868], [5.465, -0.058, 23.356], [2.74, 3.436, 23.158], [0.212, 3.439, 23.354], [3.993, 6.939, 24.743], [9.318, 4.329, 20.674], [6.581, 8.69, 23.649], [1.328, 1.69, 23.641], [4.032, 8.401, 21.035], [5.139, 1.69, 25.17], [1.286, 8.695, 21.605], [6.35, 9.461, 16.074], [5.791, 8.223, 18.741], [3.992, -0.062, 24.742], [9.245, 3.439, 24.748], [9.503, 1.355, 18.448], [1.22, 1.675, 21.558], [0.214, 6.938, 23.356], [5.466, 6.941, 23.358], [0.684, 3.517, 20.831], [3.993, 3.439, 24.743], [5.14, 5.189, 25.171], [2.053, 1.44, 17.574], [7.581, -0.08, 20.838], [3.84, 8.119, 16.648], [6.58, 1.69, 23.648], [2.698, 1.687, 25.112], [2.7, 5.19, 25.113], [-0.107, 5.188, 25.168], [9.245, 6.938, 24.748], [5.637, -0.135, 20.138], [9.021, 7.234, 21.112], [2.742, 6.935, 23.157], [6.41, 5.017, 21.514], [6.84, 8.54, 21.548], [7.99, 3.438, 23.166], [6.58, 5.19, 23.65], [5.139, 8.692, 25.17], [4.51, 4.104, 20.038], [1.923, 3.662, 16.194], [4.401, 1.958, 20.451], [0.817, 6.135, 15.917], [7.39, 5.389, 18.101], [0.19, -0.16, 18.745], [9.341, 1.326, 20.535], [7.973, 2.54, 16.142], [2.339, 2.782, 14.506], [1.257, 1.481, 14.424], [0.386, 9.078, 11.672], [2.378, 9.631, 17.814], [0.628, 6.712, 17.962], [2.47, -0.122, 19.944], [0.707, 6.612, 13.147], [1.528, 4.296, 13.693], [3.849, 2.16, 15.326], [7.681, 6.681, 19.892], [5.39, 5.628, 19.002], [5.573, 8.112, 16.972], [8.223, 2.548, 12.648], [9.213, 1.236, 16.325], [0.509, 7.481, 14.784], [1.512, 5.162, 18.152], [2.47, 3.686, 19.861], [6.377, 6.588, 16.515], [9.402, 6.317, 17.748], [4.042, 3.189, 18.105], [2.187, 3.146, 17.946], [8.092, 3.805, 14.996], [6.494, 1.28, 14.075]]}, "run_times": ["melt and quench of 2 cells with the learned potential PET-MAD, 64 runs (173 atoms): 2,105 to 6,368 s each on 4 vCPUs (AMD EPYC, Intel Xeon).", "r²SCAN relaxation, 128 runs (173 atoms): 142 to 796 s each on 16 vCPUs (AMD EPYC, Intel Xeon).", "HSE06 single point, 4 runs (173 atoms): 520 to 941 s each on 16 vCPUs (AMD EPYC, Intel Xeon)."]}